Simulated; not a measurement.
{"formula": "C28H28Cl2Sn2", "space_group": "P-1", "property": "orbital make-up of the electronic states", "method": {"name": "r²SCAN+rVV10, with Löwdin's projections of the states", "program": "our DFT code", "known_error": "In our tests on 61 crystals, our DFT code and VASP agreed within 0.05 eV on a centre and 1 point on a share nine times in ten, but another choice of orbitals often changes a share by 10 to 60% of itself, and typically moves a centre by 0.1 eV, or by 0.3 for an early metal's d and 0.7 for a metal's p."}, "notes": ["Our DFT code projects the states on free atoms' orbitals, made orthogonal by Löwdin's method, and our own script averages over energy, so counts and shares are approximate.", "A shell's centre is the mean energy of the middle 80% of its filled states, over all its element's atoms, and its marks are the means around their 10% and 90% points. Its count includes its share of the bonds, so a formally empty shell has one too.", "The shares of the highest filled and the lowest empty state are means over any states that are degenerate with them. Those within 0.3 eV can differ, since a flatter band nearby can outweigh that state.", "The rest of the states lies in shells that aren't named, such as most elements' outer s, or in no orbital, as between the atoms.", "These states are calculated without spin–orbit coupling, which would split Sn 5p.", "The remaining notes are on the crystal's structure and ground state.", "In a crystal of molecules, the gap in r²SCAN+rVV10 was typically 35 to 45% narrower than by G₀W₀ in our tests."], "caution": "The crystal's structure or ground state is in some doubt; see the notes after the results.", "values": {"filled_shells": {"Sn 5s": {"electrons_per_atom": 1.1, "centre_eV": -6.55, "lower_mark_eV": -12.4, "upper_mark_eV": -2.7}, "Sn 5p": {"electrons_per_atom": 1.8, "centre_eV": null, "lower_mark_eV": null, "upper_mark_eV": -0.6}, "C 2p": {"electrons_per_atom": 3.2, "centre_eV": null, "lower_mark_eV": null, "upper_mark_eV": -0.5}, "H 1s": {"electrons_per_atom": 0.7, "centre_eV": -4.94, "lower_mark_eV": -9.3, "upper_mark_eV": -2.1}, "Cl 3p": {"electrons_per_atom": 5.5, "centre_eV": -1.92, "lower_mark_eV": -3.9, "upper_mark_eV": -1.1}}, "shares_within_0.3_eV_of_the_valence_band_top_percent": {"C 2p": 90, "Sn 5p": 4, "H 1s": 2, "Cl 3p": 2, "the rest": 2}, "shares_within_0.3_eV_of_the_conduction_band_bottom_percent": {"C 2p": 69, "Sn 5p": 18, "Cl 3p": 2, "H 1s": 1, "the rest": 9}, "shares_of_the_highest_filled_state_percent": {"C 2p": 87, "Sn 5p": 5, "Cl 3p": 3, "H 1s": 3, "the rest": 2}, "shares_of_the_lowest_empty_state_percent": {"C 2p": 57, "Sn 5p": 28, "Cl 3p": 3, "H 1s": 2, "the rest": 10}}, "structure": {"cell": {"a": 5.941, "b": 9.097, "c": 12.57, "alpha": 100.38, "beta": 100.02, "gamma": 101.66}, "sites": [["Sn", "2i", 0.1236, 0.3902, 0.1837], ["C", "2i", 0.0061, 0.2413, 0.3769], ["C", "2i", 0.0233, 0.9354, 0.9584], ["C", "2i", 0.0501, 0.1901, 0.4747], ["C", "2i", 0.1186, 0.223, 0.0385], ["C", "2i", 0.1411, 0.7317, 0.2586], ["C", "2i", 0.192, 0.3145, 0.3359], ["C", "2i", 0.2502, 0.6322, 0.1993], ["C", "2i", 0.2177, 0.8904, 0.2727], ["C", "2i", 0.2805, 0.211, 0.5325], ["C", "2i", 0.4225, 0.3362, 0.395], ["C", "2i", 0.4363, 0.6938, 0.1539], ["C", "2i", 0.4036, 0.9508, 0.2272], ["C", "2i", 0.4662, 0.2843, 0.4924], ["C", "2i", 0.5126, 0.8527, 0.1681], ["H", "2i", 0.0188, 0.0413, 0.1244], ["H", "2i", -0.006, 0.6858, 0.2934], ["H", "2i", 0.0471, 0.2616, 0.9652], ["H", "2i", 0.0964, 0.8678, 0.4953], ["H", "2i", 0.1744, 0.7761, 0.6671], ["H", "2i", 0.2115, 0.9383, 0.9763], ["H", "2i", 0.1322, 0.9671, 0.3186], ["H", "2i", 0.3023, 0.2225, 0.0391], ["H", "2i", 0.3161, 0.1709, 0.6085], ["H", "2i", 0.3421, 0.1004, 0.8669], ["H", "2i", 0.3541, 0.6966, 0.4621], ["H", "2i", 0.5242, 0.6192, 0.1077], ["H", "2i", 0.4616, 0.0744, 0.2371], ["H", "2i", 0.5703, 0.3952, 0.3664], ["Cl", "2i", 0.2936, 0.6256, 0.8347]], "relaxed_in": "r²SCAN+rVV10", "starting_structure": "a measured one from the Crystallography Open Database"}, "ground_state": {"method": "r²SCAN+rVV10", "program": "our DFT code", "energy_above_hull_meV_per_atom": 174, "magnetic_order": "none"}, "notes_on_the_results": {"notes": ["Part of Sn 5p lies far down, among the s bands, which pull its lower mark down to −13.1 eV, and can pull its centre too, which comes out at −3.57 eV, so neither is given as a value.", "Part of C 2p lies far down, among the s bands, which pull its lower mark down to −10.4 eV, and can pull its centre too, which comes out at −4.21 eV, so neither is given as a value.", "Energies are from the valence-band top, and states are counted down to −12 eV, or −17 for Sn 5s, Sn 5p, C 2p and Cl 3p. A shell may have gaps between its marks, so its centre is a mean and needn't be a level. Weight in a distant band can pull a mark far out, and the centre too.", "The remaining notes are on the crystal's structure and ground state.", "Its volume ends 9% smaller and its cell's a ends 7% shorter than in the measured structure from which it began. The calculation leaves out thermal and zero-point expansion."]}, "run_times": {"this_property": ["Our DFT code, r²SCAN+rVV10 single point with density of states (60 atoms, 45 k-points, 350-point k-mesh for the density of states): 2.4 min on 16 vCPUs (AMD EPYC)."]}}